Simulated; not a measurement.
{"formula": "RbK3Au2Bi2", "space_group": "Pm", "property": "effective masses", "method": {"name": "r²SCAN+rVV10 without spin–orbit coupling or phonons, as the bare bands' conductivity masses, averaged over each edge's carriers at 300 K", "program": "The DFT code and BoltzTraP2 26.3.1", "known_error": "Without spin–orbit coupling, masses in compounds of Tl, Pb, Bi, Po or At can be far off, and in our tests on two lead chalcogenides were about four times the measured ones or more."}, "notes": ["A carrier's mass is the harmonic mean over directions.", "The distance to the next band is the least at one k-point, among the states within 0.1 eV of the edge.", "Spin–orbit coupling on its heavy atoms can change the masses markedly.", "Coordinates of k are in the reciprocal axes of the conventional cell.", "The remaining notes are on the crystal's structure and ground state.", "Without spin–orbit coupling, the gap in r²SCAN+rVV10 of a compound of Pb, Bi or Po can be far wider than the real one, as it is in PbTe and Bi₂Te₃.", "With spin–orbit coupling a gap in r²SCAN+rVV10 is usually too narrow, so it needn't be nearer the real one than the gap without."], "structure": {"cell": {"a": 6.467, "b": 6.666, "c": 6.852, "beta": 107.37}, "sites": [["Rb", "1a", 0, 0, 0], ["K", "1a", 0.3486, 0, 0.6732], ["K", "1b", 0.6631, 0.5, 0.6196], ["K", "1b", 1.0147, 0.5, 0.2912], ["Au", "2c", 0.5136, 0.2555, 0.1447], ["Bi", "1a", 0.7695, 0, 0.4291], ["Bi", "1b", 0.2392, 0.5, 0.8603]], "relaxed_in": "r²SCAN+rVV10", "starting_structure": "a calculated one from the Open Quantum Materials Database"}, "values": {"electron_mass_mₑ": 0.37, "electron_masses_by_direction_mₑ": {"along b": 0.2, "at 8° from the normal to the bc plane": 0.6, "at 8° from c": 0.68}, "electron_density_of_states_mass_mₑ": 0.41, "effective_density_of_conduction_states_at_300_K_per_cm3": 6.7e+18, "conduction_bottom_at": "Γ", "distance_to_the_next_conduction_band_eV": 0.25, "hole_mass_mₑ": 1.8, "hole_masses_by_direction_mₑ": {"at 14° from [101]": 1.4, "along b": 1.5, "at 17° from [10−1]": 3.1}, "hole_density_of_states_mass_mₑ": 2.0, "effective_density_of_valence_states_at_300_K_per_cm3": 7.3e+19, "valence_top_at": "zone-boundary point k = (0.5, 0, −0.5)", "distance_to_the_next_valence_band_eV": 0.4}, "ground_state": {"method": "r²SCAN+rVV10", "program": "dft", "energy_above_hull_meV_per_atom": 3, "magnetic_order": "none"}, "run_times": {"this_property": ["r²SCAN+rVV10 single point with band energies, 6 runs (8 atoms, 36 k-points): from 7 s (bands at 154 k-points) to 35 s (bands at 320 k-points) on 16 vCPUs, summing to 1.9 min.", "BoltzTraP2, band interpolation and Boltzmann transport (8 atoms, 6 bands, 748 irreducible k-points): 47 s on 4 vCPUs (AMD EPYC).", "Together these used 33 vCPU-minutes."]}}